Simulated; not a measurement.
{"formula": "Ba3Au3As2", "space_group": "Cmcm", "property": "electric field gradients and quadrupole couplings", "method": {"name": "r²SCAN+rVV10", "program": "dft", "known_error": "These runs use's own PAW data, which differ from the ground state's."}, "notes": ["The gradients are for atoms at rest. Vzz is the tensor's principal value of largest size. A coupling is the size of eQVzz/h, for the isotope's tabulated quadrupole moment Q (Stone, IAEA, INDC(NDS)-0833, 2021). A site's number counts its element's sites in the structure's order.", "Spin–orbit coupling is left out, which can move the gradients at and beside Au. In our tests it moved some heavy elements' by next to nothing, and Bi's in Bi₂Se₃ by over half."], "caution": "Some of these results are doubtful; see the notes after them.", "structure": {"cell": {"a": 4.503, "b": 12.066, "c": 17.311}, "sites": [["Ba", "4c", 0, 0.1026, 0.25], ["Ba", "8f", 0, 0.3673, 0.0891], ["Au", "4c", 0, 0.8259, 0.25], ["Au", "8f", 0, 0.0823, 0.0573], ["As", "8f", 0, 0.3475, 0.6085]], "relaxed_in": "r²SCAN+rVV10", "starting_structure": "a calculated one from the Alexandria database"}, "values": {"sites": {"Ba1": {"Vzz_1e21_V_per_m2": 11.5, "asymmetry": 0.71, "isotope": "137Ba", "quadrupole_coupling_size_MHz": 65.5, "highest_NQR_line_MHz": 35.4}, "Ba2": {"Vzz_1e21_V_per_m2": -6.59, "asymmetry": 0.4, "isotope": "137Ba", "quadrupole_coupling_size_MHz": 37.6, "highest_NQR_line_MHz": 19.3}, "Au1": {"Vzz_1e21_V_per_m2": 18.9, "asymmetry": 0.26, "Vzz_axis": "along a", "isotope": "197Au", "quadrupole_coupling_size_MHz": 250, "highest_NQR_line_MHz": 126}, "Au2": {"Vzz_1e21_V_per_m2": 50.5, "asymmetry": 0.33, "Vzz_axis": "at 89° to its shortest bond (to As)", "isotope": "197Au", "quadrupole_coupling_size_MHz": 667, "highest_NQR_line_MHz": 340}, "As": {"Vzz_1e21_V_per_m2": -15.2, "asymmetry": 0.32, "isotope": "75As", "quadrupole_coupling_size_MHz": 114, "highest_NQR_line_MHz": 58.0}}}, "ground_state": {"method": "r²SCAN+rVV10", "program": "dft", "energy_above_hull_meV_per_atom": 86, "magnetic_order": "none"}, "notes_on_the_results": {"notes": ["By Löwdin's projections in the DFT code, Au1's d orbitals hold 9.75 electrons, and dxy + dx²−y² − (dxz + dyz)/2 − dz² is −0.01, with z along the axis of Vzz; Au2's d orbitals hold 9.65 electrons, and dxy + dx²−y² − (dxz + dyz)/2 − dz² is −0.05, with z along the axis of Vzz. These counts move charge from anions to cations, so they compare only between sites with like neighbours, and to about 0.03 electron. A positive imbalance makes Vzz more positive, but uneven p orbitals, which aren't counted, often outweigh it.", "The gradient at Au1 and Au2 is less sure than the known error says. Those of linear gold(I) were 11 to 38% too small, and those of square-planar gold(III) up to 1.9 mm/s off, most of all where the measured one is near zero.", "At Ba1, Ba2 and As, a coarser mesh of k-points may change the gradient by up to a quarter, or by 0.04 × 10²¹ V/m² where it is small."]}, "run_times": {"this_property": ["r²SCAN+rVV10 single point with electric field gradients (16 atoms, 480 k-points): 1.8 min on 4 vCPUs (Intel Xeon).", "r²SCAN+rVV10 single point with electric field gradients on a coarser k-mesh as a check (16 atoms, 192 k-points): 40 s on 4 vCPUs (Intel Xeon).", "r²SCAN+rVV10 single point (16 atoms, 192 k-points): 53 s on 16 vCPUs (Intel Xeon).", "Together these used 24 vCPU-minutes."]}}